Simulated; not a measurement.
{"formula": "KNpCl6", "space_group": "R-3", "property": "Bader charges", "method": {"name": "r²SCAN+rVV10, with Bader's analysis of the density", "program": "our DFT code", "known_error": "In our tests on over 100 crystals, our DFT code's and VASP's mean charges of an element differed by 0.01 e in the median, and by about 0.3 e at most, in perchlorates, where our DFT code's match a calculation with all the electrons."}, "notes": ["A Bader charge is not an oxidation state: in a salt it's usually smaller, and in an alloy it also counts how the atoms share the space.", "Our own script averages the atoms' charges, and gives any maximum of the density on a bond between two like atoms of a non-metal or metalloid to those atoms.", "The values leave out spin–orbit coupling.", "The remaining notes are on the crystal's structure and ground state.", "A partly filled 5f shell has several states in r²SCAN, and a calculation can end in one that is up to 0.1 eV per atom above the lowest, with another gap and another ranking of the magnetic orders.", "The ground state's moments on neptunium are the spins alone, without the orbital moments that spin–orbit coupling brings. The real moments on neptunium, and their order, may be quite different, or they may vanish.", "r²SCAN puts the filled 5f levels of neptunium too high and the empty ones too low, so the real gap may be much wider than r²SCAN's, as it was by 1.5 to 2 eV in our tests of three dioxides.", "With spin–orbit coupling a gap in r²SCAN+rVV10 is usually too narrow, so it needn't be nearer the real one than the gap without.", "r²SCAN+rVV10 can choose the wrong magnetic order, or give one to a crystal that really has none."], "caution": "The crystal's structure or ground state is in some doubt; see the notes after the results.", "structure": {"cell": {"a": 9.496, "c": 8.677}, "sites": [["K", "3a", 0, 0, 0], ["Np", "3b", 0, 0, 0.5], ["Cl", "18f", 0.0586, 0.2366, 0.6719]], "relaxed_in": "r²SCAN+rVV10", "starting_structure": "a calculated one, made by putting other elements into a structure from the Materials Project or the Crystallography Open Database and relaxing it with the learned potential PET-OMat"}, "values": {"mean_charges_e": {"K": 0.91, "Np": 2.37, "Cl": -0.55}, "mean_basin_volumes_Å3": {"K": 23.4, "Np": 16.8, "Cl": 30.9}}, "ground_state": {"method": "r²SCAN+rVV10", "program": "our DFT code", "energy_above_hull_meV_per_atom": 9, "magnetic_order": "antiferromagnetic", "kind_of_order_is_decided_in_this_method": false}, "notes_on_the_results": {"notes": ["The remaining notes are on the crystal's structure and ground state.", "The crystal's strongest bonds, judged by their lengths, formed chains before its relaxation, and now form a three-dimensional network.", "The magnetic order is undecided, since the lowest states are too close to rank with confidence.", "The gap depends on the order: in r²SCAN+rVV10 and on the same k-points, another state, with a net moment of 2.0 μB per formula unit, has a gap that is 0.16 eV narrower.", "In its magnetic order, a distortion strains the crystal by up to 1.0% and shifts atoms by up to 0.04 Å, which is averaged out in the structure that is given."]}, "run_times": {"this_property": ["Our DFT code, r²SCAN+rVV10 single point with Bader charges (16 atoms, 108 k-points, spin-polarised): 4.3 min on 16 vCPUs (Intel Xeon)."]}}